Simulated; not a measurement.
{"material": "In(101) on BN(0001) (layered boron nitride structure)", "family": "metal films on covalent crystals", "design": {"metal": "In(101)", "substrate": "hBN(0001)"}, "interface": "In(101) on BN(0001) (layered boron nitride structure)", "metal_structure": "body-centred tetragonal", "model": "A clean film on a clean face, at 0 K. It is strained to a common cell with at least six of its atoms to a layer, and never to a smaller one or a multiple of that, even where the two lattices match, so it usually meets the face at many different sites. The work of adhesion is the work to part them, or twice the metal's surface energy if that is less. The contact angle follows from it by the Young–Dupré equation.", "method": "r²SCAN+rVV10 with PAW at 450 eV, in the DFT code. The learned potential PET-MAD searched for the face's reconstruction and the film's placing, and DFT relaxed the lowest that it found, with the ceramic's lower half held and the film's outer layers rigid. There is no dipole correction. Each material's crystal and surface energy, and an insulator's band edges, were calculated once beforehand, and aren't among this design's timed runs.", "check_against_measurements": {"summary": "This method failed its check. The work of adhesion was compared with published wetting, mostly read at second hand. Nearly all is of liquid drops, whose works were divided by 0.78, the median ratio of the liquids' measured tensions to the calculated surface energies. On 27 pairs, changes were 0.65 J/m² off, where 0.45 was allowed and predicting none gives 0.61, and the values were 0.7 J/m² too high on average, perhaps because the measured faces were oxidised. Changes of metal on one crystal were 0.44 off, against 0.70, and changes of crystal 0.92, against 0.36. The angle was not scored, and the height and the barrier are unchecked. Only six of the listed crystals were compared, and no film of Sb, Bi or a compound.", "properties": {}}, "work_of_adhesion_J_per_m2": 0.32, "work_to_part_J_per_m2": 0.32, "work_to_part_before_sides_relax_J_per_m2": 0.34, "work_to_part_by_PET_MAD_J_per_m2": 0.02, "given_back_as_sides_relax_J_per_m2": {"film": 0.0, "ceramic": 0.02}, "contact_angle_degrees": 112, "metal_surface_energy_J_per_m2": 0.52, "ceramic_surface_energy_mean_of_both_faces_J_per_m2": 0.2, "first_layer_above_highest_ceramic_atom_angstrom": 3.74, "first_layer_to_nearest_ceramic_atom": {"In–B": {"least_angstrom": 3.77, "mean_angstrom": 3.87, "film_atoms": 7, "film_atoms_near_the_least": 7, "near_means_within_angstrom": 0.35}, "In–N": {"least_angstrom": 3.75, "mean_angstrom": 3.86, "film_atoms": 7, "film_atoms_near_the_least": 7, "near_means_within_angstrom": 0.35}}, "in_the_top_angstrom_of_a_cell_of_the_bare_face": "1 N and 1 B", "area_angstrom2": 65.0, "film_principal_strains": [0.0141, -0.0364], "angle_as_laid_between_film_shortest_in_plane_bond_and_face_shortest_repeat_degrees": 10.9, "k_mesh": [4, 4, 1], "electron_barrier_with_HSE06_edges_eV": 2.64, "ceramic_HSE06_gap_on_its_mesh_eV": 5.73, "barrier_range_over_the_middle_atoms_eV": 0.05, "barrier_definition": "The bulk's HSE06 conduction edge, lined up on the electrostatic potential at the slab's middle atoms, less the slab's r²SCAN+rVV10 Fermi level. The range is the span of those atoms' line-ups. That span is between single sites of a thin, relaxed slab, and isn't the mean's error. In 173 test designs the innermost atoms alone moved the mean by at most about 0.25 eV.", "bulk_HSE06_and_r2SCAN_edges_seconds_on_16_CPUs": 17, "structure_relaxed_by_PET_MAD": {"cell_angstrom": [[-7.502, -4.331, 0.0], [0.0, -8.662, 0.0], [0.0, 0.0, 33.47]], "elements": ["B", "B", "B", "B", "B", "B", "B", "B", "B", "B", "B", "B", "N", "N", "N", "N", "N", "N", "N", "N", "N", "N", "N", "N", "B", "B", "B", "B", "B", "B", "B", "B", "B", "B", "B", "B", "N", "N", "N", "N", "N", "N", "N", "N", "N", "N", "N", "N", "B", "B", "B", "B", "B", "B", "B", "B", "B", "B", "B", "B", "N", "N", "N", "N", "N", "N", "N", "N", "N", "N", "N", "N", "B", "B", "B", "B", "B", "B", "B", "B", "B", "B", "B", "B", "N", "N", "N", "N", "N", "N", "N", "N", "N", "N", "N", "N", "In", "In", "In", "In", "In", "In", "In", "In", "In", "In", "In", "In", "In", "In", "In", "In", "In", "In", "In", "In", "In", "In", "In", "In", "In", "In", "In", "In"], "positions_angstrom": [[-4.991, -10.101, 5.502], [-3.741, -7.936, 5.502], [-4.991, -5.77, 5.502], [-1.24, -7.936, 5.502], [-2.49, -5.77, 5.502], [-3.741, -3.605, 5.502], [-7.491, -10.101, 5.502], [-1.24, -3.605, 5.502], [-2.49, -1.439, 5.502], [-6.241, -7.936, 5.502], [-7.491, -5.77, 5.502], [-6.241, -3.605, 5.502], [-6.241, -9.38, 5.5], [-4.991, -7.214, 5.5], [-6.241, -5.048, 5.5], [-2.49, -7.214, 5.5], [-3.741, -5.048, 5.5], [-4.991, -2.883, 5.5], [-1.24, -5.048, 5.5], [-2.49, -2.883, 5.5], [-3.74, -9.38, 5.5], [-7.491, -7.214, 5.5], [-1.24, -0.718, 5.5], [-7.491, -11.545, 5.5], [-6.251, -9.384, 8.813], [-5.001, -7.218, 8.813], [-6.251, -5.053, 8.813], [-2.5, -7.218, 8.813], [-3.751, -5.053, 8.813], [-5.001, -2.887, 8.813], [-1.25, -5.053, 8.813], [-2.5, -2.887, 8.813], [-3.751, -9.384, 8.813], [0.0, -2.887, 8.813], [-1.25, -0.722, 8.813], [0.0, -7.218, 8.813], [-5.001, -10.106, 8.813], [-3.751, -7.94, 8.813], [-5.001, -5.775, 8.813], [-1.25, -7.94, 8.813], [-2.5, -5.775, 8.813], [-3.751, -3.609, 8.813], [0.0, -5.775, 8.813], [-1.25, -3.609, 8.813], [-2.5, -1.444, 8.813], [-6.251, -7.94, 8.813], [0.0, -1.444, 8.813], [-6.251, -3.609, 8.813], [-5.012, -10.098, 12.377], [-3.761, -7.932, 12.382], [-5.011, -5.766, 12.375], [-1.261, -7.932, 12.377], [-2.511, -5.766, 12.373], [-3.761, -3.601, 12.372], [-0.01, -5.766, 12.371], [-1.261, -3.601, 12.368], [-2.511, -1.436, 12.377], [-6.262, -7.932, 12.374], [-0.01, -1.435, 12.372], [-6.262, -3.601, 12.373], [-6.262, -9.376, 12.374], [-5.012, -7.21, 12.379], [-6.262, -5.044, 12.373], [-2.511, -7.21, 12.379], [-3.762, -5.044, 12.372], [-5.012, -2.879, 12.374], [-1.261, -5.044, 12.368], [-2.511, -2.879, 12.373], [-3.762, -9.376, 12.383], [-0.011, -2.879, 12.372], [-1.261, -0.714, 12.377], [-0.011, -7.21, 12.371], [-6.262, -9.357, 15.958], [-5.011, -7.19, 15.95], [-6.262, -5.026, 15.944], [-2.512, -7.192, 15.952], [-3.762, -5.026, 15.948], [-5.013, -2.86, 15.949], [-1.262, -5.026, 15.961], [-2.512, -2.86, 15.96], [-3.763, -9.356, 15.956], [-0.01, -2.86, 15.958], [-1.262, -0.695, 15.954], [-0.011, -7.192, 15.95], [-5.013, -10.078, 15.956], [-3.762, -7.913, 15.951], [-5.012, -5.747, 15.941], [-1.262, -7.914, 15.949], [-2.512, -5.748, 15.952], [-3.763, -3.582, 15.95], [-0.011, -5.747, 15.96], [-1.261, -3.581, 15.962], [-2.512, -1.416, 15.959], [-6.262, -7.912, 15.955], [-0.011, -1.416, 15.948], [-6.263, -3.582, 15.942], [-5.386, -8.3, 19.759], [-7.512, -10.754, 19.813], [-9.657, -13.24, 19.723], [-6.456, -13.878, 19.816], [-11.816, -15.724, 19.789], [-8.627, -16.346, 19.833], [-10.742, -10.181, 19.796], [-11.028, -12.105, 22.542], [-5.67, -10.247, 22.562], [-7.822, -12.724, 22.556], [-12.097, -17.663, 22.562], [-9.957, -15.177, 22.559], [-6.729, -15.821, 22.564], [-8.889, -9.629, 22.575], [-12.182, -11.101, 25.271], [-6.824, -9.245, 25.271], [-8.967, -11.72, 25.271], [-5.752, -12.339, 25.271], [-11.111, -14.195, 25.271], [-7.896, -14.814, 25.271], [-10.039, -17.288, 25.271], [-12.401, -13.078, 27.97], [-7.043, -11.221, 27.97], [-9.186, -13.696, 27.97], [-5.971, -14.315, 27.97], [-11.329, -16.171, 27.97], [-8.114, -16.79, 27.97], [-10.258, -10.603, 27.97]]}, "structure_relaxed_by_DFT": {"cell_angstrom": [[-7.502, -4.331, 0.0], [0.0, -8.662, 0.0], [0.0, 0.0, 33.47]], "elements": ["B", "B", "B", "B", "B", "B", "B", "B", "B", "B", "B", "B", "N", "N", "N", "N", "N", "N", "N", "N", "N", "N", "N", "N", "B", "B", "B", "B", "B", "B", "B", "B", "B", "B", "B", "B", "N", "N", "N", "N", "N", "N", "N", "N", "N", "N", "N", "N", "B", "B", "B", "B", "B", "B", "B", "B", "B", "B", "B", "B", "N", "N", "N", "N", "N", "N", "N", "N", "N", "N", "N", "N", "B", "B", "B", "B", "B", "B", "B", "B", "B", "B", "B", "B", "N", "N", "N", "N", "N", "N", "N", "N", "N", "N", "N", "N", "In", "In", "In", "In", "In", "In", "In", "In", "In", "In", "In", "In", "In", "In", "In", "In", "In", "In", "In", "In", "In", "In", "In", "In", "In", "In", "In", "In"], "positions_angstrom": [[-4.991, -10.101, 5.502], [-3.741, -7.936, 5.502], [-4.991, -5.77, 5.502], [-1.24, -7.936, 5.502], [-2.49, -5.77, 5.502], [-3.741, -3.605, 5.502], [-7.491, -10.101, 5.502], [-1.24, -3.605, 5.502], [-2.49, -1.439, 5.502], [-6.241, -7.936, 5.502], [-7.491, -5.77, 5.502], [-6.241, -3.605, 5.502], [-6.241, -9.38, 5.5], [-4.991, -7.214, 5.5], [-6.241, -5.048, 5.5], [-2.49, -7.214, 5.5], [-3.741, -5.048, 5.5], [-4.991, -2.883, 5.5], [-1.24, -5.048, 5.5], [-2.49, -2.883, 5.5], [-3.74, -9.38, 5.5], [-7.491, -7.214, 5.5], [-1.24, -0.718, 5.5], [-7.491, -11.545, 5.5], [-6.251, -9.384, 8.813], [-5.001, -7.218, 8.813], [-6.251, -5.053, 8.813], [-2.5, -7.218, 8.813], [-3.751, -5.053, 8.813], [-5.001, -2.887, 8.813], [-1.25, -5.053, 8.813], [-2.5, -2.887, 8.813], [-3.751, -9.384, 8.813], [0.0, -2.887, 8.813], [-1.25, -0.722, 8.813], [0.0, -7.218, 8.813], [-5.001, -10.106, 8.813], [-3.751, -7.94, 8.813], [-5.001, -5.775, 8.813], [-1.25, -7.94, 8.813], [-2.5, -5.775, 8.813], [-3.751, -3.609, 8.813], [0.0, -5.775, 8.813], [-1.25, -3.609, 8.813], [-2.5, -1.444, 8.813], [-6.251, -7.94, 8.813], [0.0, -1.444, 8.813], [-6.251, -3.609, 8.813], [-5.01, -10.094, 12.258], [-3.76, -7.928, 12.258], [-5.01, -5.763, 12.258], [-1.259, -7.928, 12.258], [-2.509, -5.763, 12.258], [-3.76, -3.597, 12.258], [-0.009, -5.763, 12.258], [-1.259, -3.597, 12.258], [-2.509, -1.432, 12.258], [-6.26, -7.928, 12.258], [-0.009, -1.432, 12.258], [-6.26, -3.597, 12.258], [-6.26, -9.372, 12.259], [-5.01, -7.206, 12.259], [-6.26, -5.041, 12.259], [-2.509, -7.206, 12.259], [-3.76, -5.041, 12.259], [-5.01, -2.876, 12.259], [-1.259, -5.041, 12.259], [-2.509, -2.876, 12.259], [-3.76, -9.372, 12.258], [-0.009, -2.876, 12.259], [-1.259, -0.71, 12.258], [-0.009, -7.206, 12.258], [-6.261, -9.367, 15.661], [-5.011, -7.201, 15.663], [-6.261, -5.036, 15.655], [-2.51, -7.202, 15.658], [-3.761, -5.036, 15.659], [-5.012, -2.87, 15.658], [-1.26, -5.036, 15.659], [-2.511, -2.87, 15.661], [-3.761, -9.367, 15.662], [-0.01, -2.87, 15.661], [-1.26, -0.705, 15.655], [-0.01, -7.202, 15.653], [-5.011, -10.089, 15.66], [-3.76, -7.924, 15.662], [-5.011, -5.758, 15.658], [-1.26, -7.924, 15.651], [-2.51, -5.758, 15.658], [-3.761, -3.592, 15.659], [-0.01, -5.758, 15.656], [-1.26, -3.592, 15.661], [-2.51, -1.427, 15.658], [-6.261, -7.923, 15.663], [-0.01, -1.427, 15.654], [-6.261, -3.592, 15.651], [-5.169, -8.538, 19.412], [-7.306, -11.014, 19.405], [-9.459, -13.496, 19.4], [-6.245, -14.112, 19.403], [-11.6, -15.972, 19.4], [-8.391, -16.587, 19.396], [-10.522, -10.404, 19.402], [-10.847, -12.263, 22.099], [-5.484, -10.413, 22.098], [-7.632, -12.882, 22.094], [-11.918, -17.836, 22.094], [-9.774, -15.36, 22.094], [-6.561, -15.976, 22.096], [-8.7, -9.787, 22.093], [-12.384, -10.889, 24.741], [-7.026, -9.032, 24.741], [-9.169, -11.507, 24.741], [-5.954, -12.126, 24.741], [-11.313, -13.982, 24.741], [-8.098, -14.601, 24.741], [-10.241, -17.076, 24.741], [-12.603, -12.865, 27.44], [-7.245, -11.009, 27.44], [-9.388, -13.484, 27.44], [-6.173, -14.102, 27.44], [-11.531, -15.959, 27.44], [-8.316, -16.577, 27.44], [-10.46, -10.39, 27.44]]}, "notes_on_the_results": {"warnings": ["The ceramic's top, from which the height is taken, is at its highest N, and 0.27 Å above the bare face's. Of the atoms in its outer 1 Å, 12 of 12 N have risen by 0.26 to 0.27 Å and 12 of 12 B have risen by 0.27 to 0.28 Å."]}, "run_times": ["search of a film's placings with PET-MAD (124 atoms): 129 s on 16 vCPUs (AMD EPYC).", "r²SCAN+rVV10 relaxation of a slab, 5 runs (28 to 124 atoms): 37 to 594 s each on 16 vCPUs (AMD EPYC, Intel Xeon).", "r²SCAN+rVV10 levels of a slab (124 atoms): 73 s on 16 vCPUs (AMD EPYC)."]}